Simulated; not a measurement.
{"formula": "As2Se5", "space_group": "Fdd2", "property": "band gap under pressure", "method": {"name": "r²SCAN+rVV10, from cells of slightly less and more volume with the shape and atoms relaxed, at 0 K", "program": "dft", "known_error": "In our tests of r²SCAN on nine mostly stiff crystals without moments, the gap's dE/d ln V was on average 1.0 eV from the measured one and its dE/dP 7 meV per GPa, though a soft crystal's error per GPa can be many times that."}, "notes": ["The remaining notes are on the crystal's structure and ground state.", "The gap in r²SCAN+rVV10 is typically 20 to 30% too narrow, by our tests."], "caution": "Some of these results are doubtful; see the notes after them.", "values": {"gap_slope_with_pressure_meV_per_GPa": -47.7, "gap_slope_with_log_volume_eV": 0.44, "least_direct_gap_slope_with_log_volume_eV": -0.21, "hydrostatic_bulk_modulus_GPa": 9.3}, "structure": {"cell": {"a": 11.791, "b": 21.686, "c": 6.703}, "sites": [["As", "16b", 0.1293, 0.1135, 0], ["Se", "8a", 0, 0, 0.2806], ["Se", "16b", 0.0682, 0.1075, 0.6579], ["Se", "16b", 0.0903, 0.2555, 0.3228]], "relaxed_in": "r²SCAN+rVV10", "starting_structure": "a calculated one from the Open Quantum Materials Database"}, "ground_state": {"method": "r²SCAN+rVV10", "program": "dft", "energy_above_hull_meV_per_atom": 56, "band_gap_eV": 1.8, "magnetic_order": "none"}, "notes_on_the_results": {"notes": ["With 2% less and more volume (steps of 0.02 in ln V), and the shape and atoms relaxed, the pressure changes by +0.18 and −0.19 GPa, which is a bulk modulus of 9.3 GPa. Each 1% of volume changes a by 0.59%, b by 1.29% and c by −0.88%.", "The r²SCAN+rVV10 gap changes by −12 meV when squeezed and by +6 meV when stretched, so dE/d ln V is 0.44 eV and dE/dP is −47.7 meV per GPa. The two sides differ, so that slope is rough.", "The least direct gap changes by 0 meV when squeezed and by −8 meV when stretched, so its dE/d ln V is −0.21 eV and its dE/dP is 22.3 meV per GPa. The two sides differ, so that slope is rough.", "Its elastic constants didn't settle whether the structure is mechanically stable, and these results are for it with its symmetry kept.", "A slope of under 1 eV in the volume is within the method's error, so even its sign is unsure.", "The remaining notes are on the crystal's structure and ground state.", "Another structure of this formula, one built by analogy with a form of P₂Se₅, in space group P2_1/c, made of separate As₂Se₅ molecules, lies 9 meV per atom below the crystal."]}, "run_times": {"this_property": ["r²SCAN+rVV10 relaxation in a fixed cell, 8 runs (14 atoms, 96 k-points): from 24 s (4 steps) to 52 s (7 steps) on 16 vCPUs (AMD EPYC), summing to 4.6 min.", "r²SCAN+rVV10 single point with band energies, 3 runs (14 atoms, bands at 27 k-points): from 12 s (24 k-points) to 17 s (20 k-points) on 16 vCPUs (AMD EPYC), summing to 42 s.", "Together these used 85 vCPU-minutes."]}}